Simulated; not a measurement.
{"material": "Hf₅Ge₃ on AlGaN₂(0001)", "family": "contacts to nitride semiconductors", "design": {"semiconductor": "AlGaN2", "face": "(0001)", "contact": "Hf5Ge3"}, "name": "Hf₅Ge₃ on AlGaN₂(0001)", "semiconductor": "AlGaN2", "semiconductor_face": "(0001)", "contact": "Hf5Ge3", "contact_structure": "Mn₅Si₃ type", "contact_space_group": "P6_3/mcm", "spin": "none, so any magnetic order is left out", "terminating_element": null, "segregated_element": null, "method": "Periodic cells of alternating semiconductor and contact, each with two interfaces and its own orientation of the contact, which takes the strain. The learned potential PET-MAD chose each cell's endings and arrangement. Our DFT code then relaxed all but the semiconductor's middle in r²SCAN (PAW, 480 eV). A barrier joins r²SCAN's Fermi level to the bulk's HSE06 band edges through the electrostatic potential in that middle, with spin–orbit coupling in the valence edge. It is the named face's, and the interface energy is the mean of that face's and the opposite one's. The interface energy is against the bulk semiconductor and the strained contact, whose strain energy is the learned potential's, at the chemical potentials given, which are in the middle of any range that is left free, and against the pure element for any added atoms. That with no reservoir has each cell at the potentials that favour it least, of those that the two crystals allow with the difference between the two mixed elements held as given. A relaxation has settled once its forces are under 0.12 eV/Å and the next step promises under 0.03 eV, or once they are under 0.35 eV/Å and two steps have gained under 0.03 eV.", "check_against_measurements": {"summary": "This method failed its comparison with measurements on such contacts. Against published electron barriers of 13 contacts on GaN and AlN, it was 1.16 eV off (root mean square), though studies of n-type and p-type layers differ by more than that among themselves. Within one study, the difference between two contacts was 1.00 eV off, which is worse than the 0.42 eV of predicting none. AlGaN₂, BN, most compounds and interface energies are unchecked. That comparison came before the search was made to favour stoichiometric faces, and a rerun of most of its cases was still worse than predicting none. The calculated gaps of GaN and AlN are 3.15 and 5.61 eV, against a measured 3.43 (Liu et al., MRS Proceedings) and 6.02 (Physical Review B 82, 075208, 2010). So these values are this method's, and aren't known to be a real contact's.", "properties": {}}, "notes": ["across this face the ordered alloy is a stack of pure planes, and each face is tried with only three of its four endings, so which parent compound's layer the contact meets, and a surplus of up to a plane, needn't be a preference", "on this polar face the barrier is rough, as the potential's slope in the semiconductor's middle is followed in a straight line to the face", "every interface is clean and at 0 K; the search lets the outer 3 to 4 Å of each crystal mix, which for a reactive metal can take up most or all of the contact, as that may be only 11 Å thick", "the search is short and can miss the lowest arrangement, and the barriers have no image lowering or band bending", "the k-mesh is shifted to leave out the zone's centre, so states at a band's very edge aren't sampled; a negative barrier means that the Fermi level lies in the band, and its size is rough", "VASP supplied the band edges' small steps from the k-mesh to the true extrema, and the spin–orbit shift", "the two mixed elements' chemical potentials differ as the energies of formation of AlN and GaN do, or as nearly as the contact allows", "in choosing the cells, any more or less N than a stoichiometric face has was priced at whichever end of the semiconductor's range of chemical potentials favours it least", "AlGaN₂ is an ordered crystal, which stands for the alloy with equal parts", "the search could add or remove outer atoms, so the element that meets the contact needn't be the one that usually ends this face"], "caution": "Some of these results are doubtful; see the notes after them.", "electron_barrier_eV": 0.83, "hole_barrier_eV": 3.35, "hse06_band_gap_eV": 4.18, "interface_energy_J_per_m2": 0.78, "interface_energy_with_no_reservoir_J_per_m2": 1.3, "values_are": "means over the cells", "cells_without_a_result": 0, "barrier_standard_error_eV": 0.27, "barrier_standard_error_is": "from the 0.27 eV by which such a contact's cells usually scatter", "chemical_potentials_against_the_elements_eV": {"Al": -2.6, "Ga": -0.65, "N": -0.65, "Hf": -0.59, "Ge": -0.98}, "cells": [{"contact_face": "(0001)", "contact_strains_percent": [4.6, 4.6], "area_angstrom2": 60.0, "formula": "Al28Ga28Ge18Hf30N62", "electron_barrier_eV": 0.83, "hole_barrier_eV": 3.35, "interface_energy_J_per_m2": 0.78, "rough_electron_barrier_at_the_opposite_face_eV": 1.55, "k_mesh": [4, 4, 1], "largest_force_eV_per_angstrom": 0.081, "relaxation_settled": true, "thickest_mixed_layer_angstrom": 2.7, "contact_atoms": 48, "contact_atoms_over_3.6_angstrom_from_the_semiconductors": 24, "structure_from_the_learned_potential": {"lattice_angstrom": [[-1.573, 8.172, 0.0], [-6.291, -5.448, 0.0], [-2.121, -2.854, 37.529]], "species": ["Hf", "Hf", "Hf", "Ge", "Ge", "Ge", "N", "Hf", "Hf", "Hf", "Hf", "Hf", "Ge", "Ge", "Ge", "N", "N", "N", "N", "N", "N", "N", "Ga", "Ga", "Ga", "Ga", "Ga", "Ga", "Ga", "N", "N", "N", "N", "N", "N", "N", "Al", "Al", "Al", "Al", "Al", "Al", "Al", "N", "N", "N", "N", "N", "N", "N", "Ga", "Ga", "Ga", "Ga", "Ga", "Ga", "Ga", "N", "N", "N", "N", "N", "N", "N", "Al", "Al", "Al", "Al", "Al", "Al", "Al", "N", "N", "N", "N", "N", "N", "N", "Ga", "Ga", "Ga", "Ga", "Ga", "Ga", "Ga", "N", "N", "N", "N", "N", "N", "N", "Al", "Al", "Al", "Al", "Al", "Al", "Al", "N", "N", "N", "N", "N", "N", "N", "Ga", "Ga", "Ga", "Ga", "Ga", "Ga", "Ga", "Al", "Al", "Al", "N", "N", "N", "N", "N", "N", "Al", "N", "Al", "Al", "Al", "N", "N", "N", "Hf", "N", "Hf", "Hf", "Ge", "Hf", "Ge", "Hf", "Ge", "N", "Hf", "Hf", "Ge", "Ge", "Hf", "Ge", "Hf", "Hf", "Hf", "Hf", "Ge", "Ge", "Ge", "Hf", "Hf", "Hf", "Hf", "Hf", "Ge", "Ge", "Hf", "Ge", "Hf", "Hf", "Hf", "Hf"], "cartesian_positions_angstrom": [[-1.24, 4.441, -15.215], [-1.821, -1.15, -15.213], [-6.366, 2.152, -15.205], [-4.746, -0.209, -15.167], [-4.094, 4.216, -15.165], [-0.586, 1.435, -15.16], [-1.572, 6.352, -13.896], [-3.146, 1.816, -13.815], [-4.716, -2.728, -13.056], [-6.081, 0.194, -12.642], [-0.278, 0.082, -12.64], [-3.08, 5.168, -12.64], [-5.156, 2.986, -12.422], [-1.124, 2.96, -12.422], [-3.151, -0.513, -12.421], [-4.719, -2.725, -10.653], [-6.282, 0.035, -10.552], [-3.121, 5.422, -10.552], [-0.035, -0.01, -10.551], [-4.767, 2.739, -10.476], [-1.534, 2.758, -10.474], [-3.135, -0.052, -10.472], [-3.146, 1.815, -9.914], [-4.731, -0.954, -9.863], [-6.246, -3.621, -9.862], [-4.752, 4.572, -9.863], [-1.548, 4.557, -9.812], [-6.318, 1.828, -9.811], [-1.571, -0.939, -9.811], [-3.145, 1.815, -7.939], [-4.728, -0.915, -7.912], [-4.719, 4.551, -7.912], [-6.28, -3.638, -7.912], [-1.568, 4.547, -7.888], [-6.299, 1.815, -7.887], [-1.568, -0.916, -7.886], [-1.573, 2.716, -7.328], [-3.152, 0.003, -7.328], [-4.711, 2.727, -7.327], [-4.718, -2.724, -7.304], [-3.148, 5.444, -7.299], [-0.001, 0.003, -7.298], [-6.287, -0.001, -7.298], [-4.719, -2.723, -5.428], [-6.29, 0.001, -5.424], [-3.148, 0.002, -5.442], [-4.717, 2.726, -5.442], [-0.002, 0.002, -5.424], [-1.574, 2.722, -5.442], [-3.148, 5.447, -5.424], [-6.294, -3.629, -4.753], [-1.573, 4.537, -4.755], [-4.716, -0.906, -4.753], [-6.289, 1.819, -4.754], [-1.577, -0.906, -4.755], [-3.146, 1.817, -4.759], [-4.72, 4.538, -4.753], [-6.291, -3.632, -2.798], [-1.573, 4.54, -2.798], [-4.718, -0.908, -2.798], [-6.291, 1.816, -2.798], [-1.573, -0.908, -2.798], [-3.145, 1.816, -2.798], [-4.718, 4.54, -2.798], [-4.718, -2.724, -2.226], [-6.291, 0.0, -2.226], [-3.145, 0.0, -2.226], [-4.718, 2.724, -2.226], [0.0, 0.0, -2.226], [-1.573, 2.724, -2.226], [-3.145, 5.448, -2.226], [-4.718, -2.724, -0.334], [-6.291, 0.0, -0.334], [-3.145, 0.0, -0.334], [-4.718, 2.724, -0.334], [0.0, 0.0, -0.334], [-1.573, 2.724, -0.334], [-3.145, 5.448, -0.334], [-6.291, -3.632, 0.334], [-1.573, 4.54, 0.334], [-4.718, -0.908, 0.334], [-6.291, 1.816, 0.334], [-1.573, -0.908, 0.334], [-3.145, 1.816, 0.334], [-4.718, 4.54, 0.334], [-6.291, -3.632, 2.3], [-1.573, 4.54, 2.3], [-4.718, -0.908, 2.3], [-6.291, 1.816, 2.3], [-1.573, -0.908, 2.3], [-3.145, 1.816, 2.3], [-4.718, 4.54, 2.3], [-4.718, -2.724, 2.872], [-6.291, 0.0, 2.872], [-3.145, 0.0, 2.872], [-4.718, 2.724, 2.872], [0.0, 0.0, 2.872], [-1.573, 2.724, 2.872], [-3.145, 5.448, 2.872], [-4.73, -2.714, 4.8], [-6.298, -0.022, 4.789], [-3.159, -0.005, 4.818], [-4.708, 2.72, 4.782], [-0.01, 0.017, 4.794], [-1.571, 2.736, 4.766], [-3.122, 5.446, 4.781], [-6.317, -3.605, 5.439], [-1.569, 4.519, 5.468], [-4.737, -0.91, 5.455], [-6.297, 1.801, 5.333], [-1.575, -0.921, 5.405], [-3.111, 1.829, 5.399], [-4.71, 4.558, 5.356], [0.048, 0.018, 7.804], [-4.713, 2.721, 7.66], [-6.371, 0.067, 8.024], [-4.699, 4.517, 7.325], [-6.27, 1.817, 7.32], [-1.569, 4.511, 7.452], [-6.348, -3.606, 7.435], [-3.123, 1.863, 7.403], [-1.58, -0.927, 7.43], [-4.708, -2.846, 7.947], [-4.748, -0.923, 7.556], [-3.153, 5.382, 7.976], [-3.141, 0.067, 7.902], [-1.608, 2.743, 8.237], [-4.509, -3.041, 9.751], [-2.995, 5.457, 9.805], [-3.094, 0.159, 9.742], [-1.246, -0.756, 10.122], [-1.9, 2.793, 10.177], [-4.73, -1.056, 10.166], [-2.216, 4.51, 11.43], [-6.198, 1.318, 10.989], [-5.629, 4.224, 11.492], [-0.487, 2.306, 11.678], [-3.207, 1.498, 11.481], [-2.833, -1.401, 12.186], [-3.708, 3.425, 12.78], [-0.408, -0.231, 12.84], [-5.421, -0.941, 12.924], [-5.222, -3.615, 14.246], [-3.076, 0.257, 14.241], [-5.169, 2.192, 14.153], [-1.253, 5.61, 14.296], [-1.841, 2.807, 14.224], [-4.046, 5.294, 14.346], [-0.558, -0.143, 15.605], [-5.279, -1.059, 15.625], [-6.117, 1.399, 16.928], [-2.724, -1.552, 16.968], [-0.682, 2.435, 16.943], [-5.712, 4.168, 16.958], [-3.306, 1.425, 16.951], [-2.082, 4.882, 16.983], [-0.55, -0.139, 18.342], [-5.268, -1.047, 18.323], [-5.148, -3.645, 19.676], [-3.073, 0.356, 19.672], [-5.305, 2.101, 19.682], [-1.282, 5.603, 19.683], [-1.688, 2.801, 19.692], [-4.096, 5.584, 19.706], [-0.549, -0.128, 21.154], [-5.262, -1.042, 20.999]]}, "structure_relaxed_in_r2scan": {"lattice_angstrom": [[-1.573, 8.172, 0.0], [-6.291, -5.448, 0.0], [-2.162, -2.832, 37.549]], "species": ["Hf", "Hf", "Hf", "Ge", "Ge", "Ge", "N", "Hf", "Hf", "Hf", "Hf", "Hf", "Ge", "Ge", "Ge", "N", "N", "N", "N", "N", "N", "N", "Ga", "Ga", "Ga", "Ga", "Ga", "Ga", "Ga", "N", "N", "N", "N", "N", "N", "N", "Al", "Al", "Al", "Al", "Al", "Al", "Al", "N", "N", "N", "N", "N", "N", "N", "Ga", "Ga", "Ga", "Ga", "Ga", "Ga", "Ga", "N", "N", "N", "N", "N", "N", "N", "Al", "Al", "Al", "Al", "Al", "Al", "Al", "N", "N", "N", "N", "N", "N", "N", "Ga", "Ga", "Ga", "Ga", "Ga", "Ga", "Ga", "N", "N", "N", "N", "N", "N", "N", "Al", "Al", "Al", "Al", "Al", "Al", "Al", "N", "N", "N", "N", "N", "N", "N", "Ga", "Ga", "Ga", "Ga", "Ga", "Ga", "Ga", "Al", "Al", "Al", "N", "N", "N", "N", "N", "N", "Al", "N", "Al", "Al", "Al", "N", "N", "N", "Hf", "N", "Hf", "Hf", "Ge", "Hf", "Ge", "Hf", "Ge", "N", "Hf", "Hf", "Ge", "Ge", "Hf", "Ge", "Hf", "Hf", "Hf", "Hf", "Ge", "Ge", "Ge", "Hf", "Hf", "Hf", "Hf", "Hf", "Ge", "Ge", "Hf", "Ge", "Hf", "Hf", "Hf", "Hf"], "cartesian_positions_angstrom": [[-1.223, 4.349, -15.18], [-1.851, -1.144, -15.19], [-6.303, 2.207, -15.172], [-4.733, -0.214, -15.151], [-4.084, 4.216, -15.15], [-0.586, 1.43, -15.154], [-1.572, 6.354, -13.761], [-3.144, 1.81, -13.802], [-4.712, -2.717, -13.173], [-6.041, 0.194, -12.64], [-0.325, 0.126, -12.63], [-3.096, 5.091, -12.626], [-5.098, 3.05, -12.44], [-1.09, 2.887, -12.439], [-3.242, -0.491, -12.44], [-4.718, -2.724, -10.561], [-6.278, 0.034, -10.534], [-3.12, 5.42, -10.535], [-0.037, -0.01, -10.538], [-4.773, 2.74, -10.458], [-1.533, 2.761, -10.456], [-3.132, -0.054, -10.456], [-3.146, 1.816, -9.956], [-4.73, -0.955, -9.859], [-6.243, -3.619, -9.861], [-4.754, 4.574, -9.858], [-1.541, 4.556, -9.821], [-6.319, 1.83, -9.822], [-1.575, -0.943, -9.819], [-3.146, 1.816, -7.938], [-4.73, -0.909, -7.882], [-4.713, 4.551, -7.882], [-6.284, -3.642, -7.883], [-1.568, 4.549, -7.87], [-6.301, 1.816, -7.87], [-1.567, -0.917, -7.869], [-1.576, 2.714, -7.339], [-3.152, 0.008, -7.338], [-4.708, 2.726, -7.338], [-4.718, -2.724, -7.312], [-3.145, 5.444, -7.3], [-0.002, 0.002, -7.3], [-6.288, 0.002, -7.3], [-4.718, -2.724, -5.416], [-6.29, 0.0, -5.41], [-3.145, 0.002, -5.433], [-4.716, 2.722, -5.433], [-0.001, 0.001, -5.41], [-1.575, 2.723, -5.433], [-3.146, 5.447, -5.41], [-6.294, -3.629, -4.763], [-1.572, 4.536, -4.762], [-4.714, -0.907, -4.763], [-6.288, 1.818, -4.762], [-1.576, -0.906, -4.762], [-3.145, 1.816, -4.768], [-4.72, 4.536, -4.763], [-6.291, -3.632, -2.798], [-1.573, 4.54, -2.798], [-4.718, -0.908, -2.798], [-6.291, 1.816, -2.798], [-1.573, -0.908, -2.798], [-3.145, 1.816, -2.798], [-4.718, 4.54, -2.798], [-4.718, -2.724, -2.226], [-6.291, 0.0, -2.226], [-3.145, 0.0, -2.226], [-4.718, 2.724, -2.226], [0.0, 0.0, -2.226], [-1.573, 2.724, -2.226], [-3.145, 5.448, -2.226], [-4.718, -2.724, -0.334], [-6.291, 0.0, -0.334], [-3.145, 0.0, -0.334], [-4.718, 2.724, -0.334], [0.0, 0.0, -0.334], [-1.573, 2.724, -0.334], [-3.145, 5.448, -0.334], [-6.291, -3.632, 0.334], [-1.573, 4.54, 0.334], [-4.718, -0.908, 0.334], [-6.291, 1.816, 0.334], [-1.573, -0.908, 0.334], [-3.145, 1.816, 0.334], [-4.718, 4.54, 0.334], [-6.291, -3.632, 2.3], [-1.573, 4.54, 2.3], [-4.718, -0.908, 2.3], [-6.291, 1.816, 2.3], [-1.573, -0.908, 2.3], [-3.145, 1.816, 2.3], [-4.718, 4.54, 2.3], [-4.718, -2.724, 2.872], [-6.291, 0.0, 2.872], [-3.145, 0.0, 2.872], [-4.718, 2.724, 2.872], [0.0, 0.0, 2.872], [-1.573, 2.724, 2.872], [-3.145, 5.448, 2.872], [-4.723, -2.724, 4.776], [-6.296, -0.013, 4.773], [-3.151, 0.006, 4.789], [-4.713, 2.718, 4.755], [-0.003, 0.007, 4.776], [-1.571, 2.726, 4.749], [-3.131, 5.447, 4.766], [-6.315, -3.617, 5.45], [-1.571, 4.515, 5.461], [-4.728, -0.913, 5.447], [-6.291, 1.806, 5.39], [-1.571, -0.915, 5.43], [-3.124, 1.839, 5.421], [-4.709, 4.541, 5.387], [0.055, 0.038, 7.939], [-4.715, 2.715, 7.805], [-6.358, 0.004, 8.028], [-4.696, 4.507, 7.34], [-6.273, 1.808, 7.36], [-1.58, 4.503, 7.407], [-6.332, -3.606, 7.406], [-3.125, 1.869, 7.392], [-1.58, -0.915, 7.402], [-4.702, -2.816, 7.938], [-4.722, -0.93, 7.438], [-3.138, 5.402, 7.972], [-3.152, 0.061, 7.881], [-1.591, 2.744, 8.234], [-4.548, -2.957, 9.75], [-2.958, 5.5, 9.794], [-3.161, 0.191, 9.724], [-1.331, -0.712, 10.121], [-1.916, 2.81, 10.189], [-4.812, -0.993, 10.165], [-2.213, 4.561, 11.41], [-6.216, 1.369, 11.353], [-5.714, 4.238, 11.478], [-0.523, 2.327, 11.715], [-3.278, 1.575, 11.452], [-2.89, -1.312, 12.21], [-3.721, 3.495, 12.774], [-0.459, -0.182, 12.859], [-5.443, -0.931, 12.932], [-5.285, -3.565, 14.282], [-3.143, 0.34, 14.28], [-5.235, 2.247, 14.152], [-1.279, 5.648, 14.348], [-1.879, 2.847, 14.234], [-4.093, 5.345, 14.349], [-0.618, -0.115, 15.629], [-5.303, -1.019, 15.659], [-6.168, 1.437, 16.925], [-2.761, -1.511, 16.99], [-0.704, 2.452, 16.956], [-5.737, 4.205, 16.989], [-3.348, 1.439, 16.972], [-2.12, 4.914, 17.009], [-0.583, -0.12, 18.366], [-5.309, -1.01, 18.353], [-5.203, -3.614, 19.698], [-3.107, 0.384, 19.69], [-5.356, 2.114, 19.72], [-1.327, 5.632, 19.697], [-1.734, 2.829, 19.721], [-4.135, 5.624, 19.729], [-0.583, -0.114, 21.172], [-5.303, -1.009, 21.027]]}}], "notes_on_the_results": {"notes": ["in cell 1 the two interfaces together hold much more N than the semiconductor's formula gives, as the search could add and remove atoms; a real contact with less N to draw on could have another barrier", "in its cell the two crystals have mixed, so the interface isn't abrupt: the barrier there is that of the mixed layer found, and not of the contact's own crystal and face, and the interface energy includes the heat of that reaction, as far as this thin cell and short search let it go", "the search could add or remove atoms at the chemical potentials given, as if from a reservoir, and the interface energy includes what that gained; had the two crystals been their only source, with pure elements left over or the alloy's proportions shifted, the same cells would give 1.30 J/m², or less if those elements reacted in turn"]}, "run_times": ["structure search with the learned potential PET-MAD (166 atoms): 905 s on 16 vCPUs (AMD EPYC).", "r²SCAN relaxation in our DFT code (166 atoms): 418 s on 16 vCPUs (AMD EPYC).", "r²SCAN single point in our DFT code (166 atoms): 2,405 s on 16 vCPUs (Intel Xeon)."]}